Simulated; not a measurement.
{"material": "amorphous Hf₄₃Y₃₇La₁₅Al₅ oxide", "nominal_atomic_percent": {"Al": 1.84, "Hf": 15.84, "La": 5.52, "O": 63.17, "Y": 13.63}, "how_its_cells_were_made": "The learned potential PET-MAD-S 1.6 cooled 6 melts of about 101 atoms (starting temperature 4300 to 4500 K) at 95 to 290 K/ps, with its pressure corrected to DFT's, to 45% of their starting temperature, and then to 300 K in a few ps. VASP, in r²SCAN+rVV10 without spin, then relaxed each glass's atoms and volume at 0 K. Springs kept the hot anions from pairing. So fast a quench leaves more disorder than a real glass has, and the composition may really crystallise or unmix.", "cells": 6, "density": {"method": "The volume that VASP's r²SCAN+rVV10 gave after the learned potential's quench.", "known_error": "It was 4% from the measured density (root mean square) in 45 oxide glasses and dense films.", "g_per_cm3": 7.1}, "thermal_conductivity": {"method": "Calculated by the harmonic theory of Allen and Feldman, in r²SCAN+rVV10 without spin, by our plane-wave PAW DFT code. That relaxed each cell's atoms again at its volume, to 0.003 eV/Å, and found its force constants by perturbation theory, at 500 eV and Γ. They were interpolated to 4×4×4 wavevectors, with the long-ranged forces of the Born charges. A mode's diffusivity sums its couplings to the others by the heat flux, and we gave that sum's delta function a Gaussian's standard deviation of 0.98 to 1.1 meV, which is four spacings of the lower half of the modes. The modes have Bose–Einstein statistics, and the structure is frozen at every temperature. Anharmonicity, the long free paths of sound waves, any electrons' heat and a film's interfaces are left out.", "known_error": "It usually reads low, and it failed its check on films. For about 55 bulk oxide glasses at room temperature, it gave a median 0.8 of the measured value, and 0.65 to 1.1 for eight in ten. About a quarter of those were measured as diffusivities, which we multiplied by our own heat capacities. For 19 oxide and nitride films the median was 0.8 too, but that range was 0.5 to 1.6, and it predicted the changes between one laboratory's films no better than assuming none. In–Zn and In–Ga–Zn oxides read 0.45 to 0.75, and no oxide of Hf or Zr could be checked. Other temperatures are nearly unchecked, and the cold values can be much lower still, as Si₃N₄'s was at 100 K.", "numerical_tests": "In tests on three to fourteen oxide cells each, other k-points, a higher cutoff or HSE06 moved the value at 300 K by under 2%. Twice the atoms moved Al₂O₃'s by 2%, and SiO₂'s by −1 ± 8%. VASP's force constants, with our own sum, agreed within 3% in two cells.", "cautions": ["Some of these results are doubtful; see the notes after them."], "at_300_k_w_per_m_k": 0.801, "its_standard_error_over_the_cells": 0.01, "by_cell_at_300_k_w_per_m_k": {"1": 0.826, "2": 0.795, "3": 0.793, "4": 0.827, "5": 0.805, "6": 0.761}, "thermal_diffusivity_at_300_k_mm2_per_s": 0.338, "by_temperature_w_per_m_k": {"100 K": 0.416, "150 K": 0.567, "200 K": 0.675, "250 K": 0.75, "300 K": 0.801, "400 K": 0.864, "500 K": 0.898, "600 K": 0.918}, "notes_on_the_results": {"cautions": ["In cell 1, the Bragg reflections are near or over our limit for a glass, so there may be some crystalline order."]}}, "minimum_thermal_conductivity": {"method": "Cahill and Pohl's formula, for comparison, with the speeds of sound from Voigt's averages of VASP's r²SCAN+rVV10 elastic constants. For those a learned potential proposed how the ions follow a strain.", "known_error": "For about 75 oxides and nitrides, the value at 300 K was a median 1.0 times the measured one, and 0.7 to 1.6 for eight in ten. Such cells' Young's moduli average about a fifth under the measured ones, so the speeds are probably a tenth low.", "longitudinal_and_transverse_speeds_km_per_s": [4.95, 2.54], "at_300_k_w_per_m_k": 0.88, "at_high_temperature_w_per_m_k": 0.97}, "thermodynamics": {"method": "Our harmonic sums over the same r²SCAN+rVV10 modes of our DFT code, at constant volume.", "known_error": "They weren't checked against measurements. They leave out anharmonicity, expansion, the glass transition and the configurational entropy.", "heat_capacity_j_per_g_k": {"100 K": 0.147, "150 K": 0.216, "200 K": 0.269, "250 K": 0.307, "300 K": 0.334, "400 K": 0.367, "500 K": 0.386, "600 K": 0.397}, "vibrational_entropy_at_300_k_j_per_k_and_mole_of_atoms": 21.6, "zero_point_energy_mev_per_atom": 62.5}, "vibrations": {"method": "Our sums over the same harmonic r²SCAN+rVV10 modes and Allen–Feldman diffusivities of our DFT code, with the cells pooled. A participation ratio is 1 where all atoms share a mode's energy equally.", "known_error": "They weren't checked against measurements. In four cells of various glasses, VASP's wavenumbers agreed within about 5 cm⁻¹ (root mean square). So small a cell describes the lowest band poorly, and overstates a localised mode's participation ratio.", "columns": ["per cent of the modes", "their mean diffusivity in mm²/s", "per cent of the conductivity at 300 K", "their mean participation ratio at Γ", "per cent of the infrared intensity at Γ, by the Born charges of every cell"], "by_wavenumber_per_cm": {"0 to 50": [2.0, 0.793, 6.0, 0.17, 0.2], "50 to 100": [8.6, 0.48, 15.4, 0.24, 1.2], "100 to 150": [11.0, 0.402, 16.1, 0.29, 2.5], "150 to 200": [9.7, 0.356, 12.2, 0.35, 5.0], "200 to 250": [9.0, 0.286, 8.8, 0.38, 8.1], "250 to 300": [7.8, 0.267, 6.8, 0.38, 13.6], "300 to 350": [7.8, 0.292, 7.0, 0.34, 18.2], "350 to 400": [7.6, 0.301, 6.6, 0.33, 14.6], "400 to 450": [7.3, 0.294, 5.8, 0.33, 10.2], "450 to 500": [6.5, 0.29, 4.7, 0.31, 7.5], "500 to 550": [6.3, 0.277, 4.0, 0.3, 7.2], "550 to 600": [4.8, 0.268, 2.7, 0.27, 3.6], "600 to 650": [3.6, 0.271, 1.8, 0.24, 2.3], "650 to 700": [2.9, 0.232, 1.1, 0.2, 1.9], "700 to 750": [2.6, 0.128, 0.5, 0.14, 1.6], "750 to 800": [1.6, 0.076, 0.2, 0.08, 1.4], "800 to 850": [0.7, 0.07, 0.1, 0.05, 0.6], "850 to 900": [0.1, 0.013, 0.0, 0.03, 0.2]}}, "dielectric_response": {"method": "Perturbation theory in r²SCAN+rVV10 by our DFT code, on a shifted 2×2×2 mesh, with the ions' part from the harmonic modes at Γ. One soft mode can dominate that part in a cell, so these are medians over every cell.", "known_error": "These weren't themselves checked against measurements. In 356 oxide cells both constants were a median 2% above those of a method in VASP, whose static constant erred by about 25% against measured oxides. That one was 1.6 to 1.8 times too high for five of nine films with much La or Zr, and only 0.4 to 0.6 of the four highest measured constants, those of Nb₂O₅, SrTa₂O₆, LaLuO₃ and a bismuth borate.", "electronic_dielectric_constant": 4.12, "static_dielectric_constant": 20.7, "mean_born_charges_e": {"Al": 2.76, "Hf": 4.77, "La": 4.18, "O": -2.47, "Y": 3.82}}, "notes_on_the_results": {"remarks": ["1 of the 6 melts showed Bragg peaks at first, and ended amorphous only when cooled again, faster."]}, "run_times": ["r²SCAN+rVV10 relaxation, perturbation theory with a field and Allen–Feldman sums in our DFT code, 6 runs (98 to 103 atoms): 593 to 912 s each on 16 vCPUs (AMD EPYC)."]}